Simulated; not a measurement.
{"formula": "Cd5Te4S", "space_group": "R3m", "property": "electronic permittivity and Born charges", "method": {"name": "HSE06 perturbation theory, with the ions held, on the structure from r²SCAN+rVV10", "program": "dft", "known_error": "In our tests of HSE06 on 19 crystals without moments, the electronic permittivity was typically 2% from the measured one, and at worst 35% too low."}, "notes": ["Those differ slightly, which adds to the error of any difference between the runs, and can by itself fail a check.", "The structure's stability wasn't tested in HSE06.", "The values leave out spin–orbit coupling.", "The remaining notes are on the crystal's structure and ground state.", "Without spin–orbit coupling, a narrow gap in r²SCAN+rVV10 of a compound of Sb, Te, Hg or Tl can be too wide as well as too narrow.", "With spin–orbit coupling a gap in r²SCAN+rVV10 is usually too narrow, so it needn't be nearer the real one than the gap without."], "caution": "Some of these results are doubtful; see the notes after them.", "structure": {"cell": {"a": 4.513, "c": 55.361}, "sites": [["Cd", "3a", 0, 0, 0], ["Cd", "3a", 0, 0, 0.1949], ["Cd", "3a", 0, 0, 0.3898], ["Cd", "3a", 0, 0, 0.5974], ["Cd", "3a", 0, 0, 0.7923], ["Te", "3a", 0, 0, 0.1441], ["Te", "3a", 0, 0, 0.5466], ["Te", "3a", 0, 0, 0.7416], ["Te", "3a", 0, 0, 0.949], ["S", "3a", 0, 0, 0.3441]], "relaxed_in": "r²SCAN+rVV10", "starting_structure": "a calculated one from the Materials Project"}, "values": {"electronic_permittivity": null, "refractive_index": null, "principal_refractive_indices": null, "birefringence": null, "reflectance_below_the_gap": null, "electronic_polarisability_Å3_per_formula_unit": null, "electronic_permittivity_tensor": null, "born_charges_e": null}, "ground_state": {"method": "r²SCAN+rVV10", "program": "dft", "energy_above_hull_meV_per_atom": 31, "magnetic_order": "none"}, "notes_on_the_results": {"notes": ["The numbers that follow are only as calculated, and are too unsure to count as results. The response to a field didn't converge with the k-points of our usual mesh, and no finer one was run.", "Electronic permittivity ε∞, with the ions held: 6.44 in the plane of a and b and 6.45 along c, with a mean of 6.44. Well below the gap and above the vibrations, the mean gives a refractive index of 2.538, and the birefringence is 0.003, with the higher index for a field along c.", "Born charges in e, as means over directions, with their range over an element's sites: Cd +2.11 to +2.43, Te −2.13 to −2.08, S −2.62.", "Where the gap without exact exchange is narrow or closed, as it is here, HSE06's electronic permittivity can be far off."]}, "run_times": {"this_property": ["HSE06 single point (10 atoms, 25 k-points): 25 s on 16 vCPUs (AMD EPYC).", "HSE06 DFPT permittivity and Born charges with their ground state (10 atoms, 25 k-points): 10 min on 32 vCPUs (AMD EPYC).", "r²SCAN DFPT permittivity and Born charges with their ground state (10 atoms, 25 k-points): 4.0 min on 4 vCPUs (AMD EPYC).", "r²SCAN DFPT permittivity and Born charges with their ground state (10 atoms, 128 k-points, further k-points of its own for the field's response): 8.9 min on 4 vCPUs (Intel Xeon 6975P-C).", "Together these used 6.5 vCPU-hours."]}}